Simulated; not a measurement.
{"formula": "Sr2NiH5", "space_group": "I4mm", "property": "Bader charges", "method": {"name": "r²SCAN, with Bader's analysis of the density", "program": "our DFT code", "known_error": "In our tests on over 100 crystals, our DFT code's and VASP's mean charges of an element differed by 0.01 e in the median, and by about 0.3 e at most, in perchlorates, where our DFT code's match a calculation with all the electrons."}, "notes": ["A Bader charge is not an oxidation state: in a salt it's usually smaller, and in an alloy it also counts how the atoms share the space.", "Our own script averages the atoms' charges, and gives any maximum of the density on a bond between two like atoms of a non-metal or metalloid to those atoms.", "The remaining notes are on the crystal's structure and ground state.", "r²SCAN can choose the wrong magnetic order, or give one to a crystal that really has none."], "caution": "The crystal's structure or ground state is in some doubt; see the notes after the results.", "structure": {"cell": {"a": 5.283, "c": 7.389}, "sites": [["Sr", "4b", 0, 0.5, 0], ["Ni", "2a", 0, 0, 0.2359], ["H", "2a", 0, 0, 0.0153], ["H", "8c", 0.2172, 0.2172, 0.2591]], "relaxed_in": "r²SCAN", "starting_structure": "a calculated one, made by putting other elements into a structure from the Materials Project or the Crystallography Open Database and relaxing it with the learned potential PET-OMat"}, "values": {"mean_charges_e": {"Sr": 1.45, "Ni": -0.01, "H": -0.58}, "mean_basin_volumes_Å3": {"Sr": 19.2, "Ni": 16.5, "H": 9.6}}, "ground_state": {"method": "r²SCAN", "program": "our DFT code", "energy_above_hull_meV_per_atom": 18, "magnetic_order": "antiferromagnetic"}, "notes_on_the_results": {"notes": ["The remaining notes are on the crystal's structure and ground state.", "Calculated moments can open a gap as narrow as this crystal's in one that is really a metal, as r²SCAN's do in TaSe₂, though a real gap may also be wider."]}, "run_times": {"this_property": ["Our DFT code, r²SCAN single point with Bader charges (16 atoms, 192 k-points, spin-polarised): 17 s on 16 vCPUs (Intel Xeon)."]}}